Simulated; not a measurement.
{"formula": "Nb2VFe", "space_group": "P4/mmm", "property": "Bader charges", "method": {"name": "r²SCAN, with Bader's analysis of the density", "program": "our DFT code", "known_error": "In our tests on over 100 crystals, our DFT code's and VASP's mean charges of an element differed by 0.01 e in the median, and by about 0.3 e at most, in perchlorates, where our DFT code's match a calculation with all the electrons."}, "notes": ["A Bader charge is not an oxidation state: in a salt it's usually smaller, and in an alloy it also counts how the atoms share the space.", "Our own script averages the atoms' charges, and gives any maximum of the density on a bond between two like atoms of a non-metal or metalloid to those atoms.", "Electrons between the atoms, as in an electride, count as an atom's unless the density has a maximum there.", "The remaining notes are on the crystal's structure and ground state.", "r²SCAN puts the magnetic metals Cr, Fe and Co too low in energy beside many of their compounds, so one that has been made can seem unstable, most of all where that element is among its competing phases.", "r²SCAN can give a metal moments that are too large, or that the real one lacks, and can choose the wrong order."], "structure": {"cell": {"a": 3.11, "c": 6.249}, "sites": [["Nb", "2g", 0, 0, 0.2544], ["V", "1c", 0.5, 0.5, 0], ["Fe", "1d", 0.5, 0.5, 0.5]], "relaxed_in": "r²SCAN", "starting_structure": "a calculated one from the Alexandria database"}, "values": {"mean_charges_e": {"Nb": 0.29, "V": 0.2, "Fe": -0.79}, "mean_basin_volumes_Å3": {"Nb": 16.4, "V": 12.8, "Fe": 14.9}}, "ground_state": {"method": "r²SCAN", "program": "our DFT code", "energy_above_hull_meV_per_atom": 81, "magnetic_order": "ferrimagnetic"}, "run_times": {"this_property": ["Our DFT code, r²SCAN single point with Bader charges (4 atoms, 3,468 k-points, spin-polarised): 88 s on 4 vCPUs (AMD EPYC)."]}}